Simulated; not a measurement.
{"title": "GeH₃CH₃(g) → GeH₂CH₃* + H*, at the two atoms of one dimer (bare Si and bare Si) on Si(001)-2×1", "sort": "dissociative adsorption", "process": "epitaxy on Si from the vapour, or its doping, pretreatment or contamination", "equation": "GeH₃CH₃(g) → GeH₂CH₃* + H*", "surface": "Si(001)-2×1: rows of dimers, eight to a cell. It is clean. The site is the two atoms of one dimer (Si and Si), which are bare. In the equation, * marks a group on the surface.", "molecules": ["methylgermane"], "series": [{"series": "dissociative adsorption, as the reaction changes (crystal: Si; face: (001)-2×1; cover of the other sites: none; at the two atoms of one dimer (bare Si and bare Si))", "what_changes": "the reaction", "here": "GeH₃CH₃(g) → GeH₂CH₃* + H*"}, {"series": "dissociative adsorption, as the crystal changes (reaction: GeH₃CH₃(g) → GeH₂CH₃* + H*; face: (001)-2×1; cover of the other sites: none; site: the two atoms of one dimer)", "what_changes": "the crystal", "here": "Si, at the two atoms of one dimer (bare Si and bare Si)"}, {"series": "dissociative adsorption, as the face changes (reaction: GeH₃CH₃(g) → GeH₂CH₃* + H*; crystal: Si; cover of the other sites: none)", "what_changes": "the face", "here": "(001)-2×1, at the two atoms of one dimer (bare Si and bare Si)"}, {"series": "dissociative adsorption, as the cover of the other sites changes (reaction: GeH₃CH₃(g) → GeH₂CH₃* + H*; crystal: Si; face: (001)-2×1; at the two atoms of one dimer (bare Si and bare Si))", "what_changes": "the cover of the other sites", "here": "none"}, {"series": "dissociative adsorption, as the site changes (reaction: GeH₃CH₃(g) → GeH₂CH₃* + H*; crystal: Si; face: (001)-2×1; cover of the other sites: none)", "what_changes": "the site", "here": "at the two atoms of one dimer (bare Si and bare Si)"}], "method": {"slab": "The slab has 7 atomic layers, and was built at the bulk's r²SCAN+rVV10 lattice constants. Its lowest two layers are held, as is the underside's ending of H. The top's reconstruction and cover were chosen, and weren't tested against others. For this record DFT relaxed all but the 64 held atoms of the slab's 144 (Si₁₁₂H₃₂), in a periodic cell of 15.37 by 15.37 Å at 90° (2.36 nm²) that is 27.5 Å high.", "dft": "Plane-wave PAW DFT in our DFT code, with a cutoff of 510 eV (around which the plane waves fade out), the single k-point (0.25, 0.25), Gaussian smearing of 0.02 eV and a dipole correction. Each gas is one molecule in a box, at the same cutoff. Structures were converged on r²SCAN+rVV10's own forces, to 0.03 eV/Å unless a doubt says otherwise, by our optimiser, in which a learned potential only chooses the next point. Each energy is then a single point with a search for lower electronic states, magnetic ones included. The values in HSE06-D3(BJ), rev-vdW-DF2 and RPBE are such single points on r²SCAN+rVV10's structures, and not those methods' own minima or saddles. RPBE has no dispersion term, so can put a state that dispersion binds, as it does a large adsorbed molecule, far too high.", "search": "Paths were searched with the potential PET-MAD (PET-MAD-S 1.6, learned from r²SCAN without spin), with D3(BJ) added. From 2 choices of reacting atoms it relaxed 221 poses with the bonds half made, tried to climb from 34 of them to saddles, and drove the bonds from 20 other starts, and found 16 paths, repeats included. Some of those tries were on this slab with its other bare atoms of group IV capped by H, since the potential can let them catch the fragments. A saddle from there was only a first guess on the bare slab. 2 of the lowest paths were then tried in DFT. The record gives one that runs downhill from the gas if there is one, and otherwise the lowest, preferring those without side reactions. Each saddle has a negative curvature in DFT, and was followed down on both sides. A lower path, or another reaction altogether, may exist. Any barrier between the gas and the path's start wasn't searched for in DFT.", "zero_point_terms": "They are harmonic, from the vibrations of 14 atoms at and around the reacting bonds, with all the others held. Each is for r²SCAN+rVV10's own states, and needn't suit a method whose value is between others.", "warnings": "The optimiser's points go through the program's interface for dynamics, which can warn of a trajectory's energy whenever the search jumps to an unrelated structure. A real change of electronic state at a given structure shows against its single point, and is then listed as a doubt."}, "known_errors": ["This sort of step missed our check against measurements. Against 3 measured activation energies of hydrides' and HCl's sticking on Si(001) and Ge(001), with zero-point terms added and the lowest of our mechanisms for each, r²SCAN+rVV10 was off by 0.33 eV on average (98% of their mean size), and too low in each. On the same structures the error was 0.26 eV (77%) in HSE06-D3(BJ), 0.21 eV (62%) in rev-vdW-DF2, 0.19 eV (57%) in RPBE. An apparent activation energy of sticking is only a rough measure of the saddle's energy from the gas.", "In 94 random steps of this kind, a second search with two to four times the tries found a path more than 0.1 eV lower, or one with no barrier, in 6, where barriers averaged 1.0 eV. Six slower ones hadn't ended, and neither search can find a mechanism that wasn't among its routes.", "On our structures, mostly of non-metals, VASP's single points repeated 133 of r²SCAN+rVV10's barriers to 0.008 eV on average (1% of their mean size), and 159 reaction energies to 0.012 eV (1%). A finer k-mesh moved such values by under 0.01 eV on average (under 1%), and by 0.17 eV at most.", "Energies are electronic ones, extrapolated to no smearing, with no zero-point, thermal or entropy terms and no spin–orbit coupling. They hold for this slab and coverage, and the slab's size wasn't varied for this case."], "reacting_bonds": {"site_and_mechanism": "GeH₂CH₃ goes to a surface Si atom and H to the other", "bonds_to_form": ["Ge145–Si11", "H150–Si12"], "bonds_to_break": ["Ge145–H150"]}, "outcome": "One saddle was found on the path.", "values": [{"quantity": "barrier", "definition": "The energy of the saddle less that of the adsorbed complex. The path itself starts 0.06 eV above the latter, and no barrier between those two was calculated.", "eV": {"r²SCAN+rVV10": 0.37, "HSE06-D3(BJ)": 0.41, "rev-vdW-DF2": 0.4, "RPBE": 0.21}, "agreement": "The slab's 3 methods with dispersion span 0.04 eV, or 11% of r²SCAN+rVV10's value.", "zero_point_term_to_add_eV": {"r²SCAN+rVV10": -0.02}}, {"quantity": "saddle's energy from the gas", "definition": "The energy of the saddle less that of the reactants apart. It's negative where the saddle lies below the gas's level.", "eV": {"r²SCAN+rVV10": -0.32, "HSE06-D3(BJ)": -0.41, "rev-vdW-DF2": -0.24, "RPBE": 0.23}, "agreement": "The slab's 3 methods with dispersion agree on the sign, and span 0.17 eV, or 53% of r²SCAN+rVV10's value. RPBE, without dispersion, has the opposite sign to r²SCAN+rVV10.", "zero_point_term_to_add_eV": {"r²SCAN+rVV10": 0.0}}, {"quantity": "reverse barrier", "definition": "The energy of the saddle less that of the path's end.", "eV": {"r²SCAN+rVV10": 2.17, "HSE06-D3(BJ)": 2.15, "rev-vdW-DF2": 2.03, "RPBE": 2.0}, "agreement": "The slab's 3 methods with dispersion span 0.14 eV, or 6% of r²SCAN+rVV10's value.", "zero_point_term_to_add_eV": {"r²SCAN+rVV10": -0.05}}, {"quantity": "adsorption energy", "definition": "The energy of the adsorbed complex less that of the reactants apart. It's negative where the gas binds, before it reacts. Only places near the reacting sites were searched.", "eV": {"r²SCAN+rVV10": -0.69, "HSE06-D3(BJ)": -0.82, "rev-vdW-DF2": -0.64, "RPBE": 0.01}, "agreement": "The slab's 3 methods with dispersion agree on the sign, and span 0.18 eV, or 26% of r²SCAN+rVV10's value.", "zero_point_term_to_add_eV": {"r²SCAN+rVV10": 0.01}}, {"quantity": "reaction energy", "definition": "The energy of the path's end less that of the reactants apart. It's negative where the step releases energy. The product is the minimum in which this path ends, and may not be the lowest.", "eV": {"r²SCAN+rVV10": -2.49, "HSE06-D3(BJ)": -2.56, "rev-vdW-DF2": -2.26, "RPBE": -1.77}, "agreement": "The slab's 3 methods with dispersion agree on the sign, and span 0.30 eV, or 12% of r²SCAN+rVV10's value. RPBE, without dispersion, has the same sign as r²SCAN+rVV10.", "zero_point_term_to_add_eV": {"r²SCAN+rVV10": 0.05}}], "rate_constants": {"about": "log₁₀ of rates in s⁻¹ over one saddle at one site, by harmonic transition-state theory. Each takes its method's energies, and r²SCAN+rVV10's quantum vibrations of the atoms that the zero-point terms cover, with those under 50 cm⁻¹ raised to that. The spread is that of the methods with dispersion. It isn't the whole error, since tunnelling, other paths, anharmonic motion and the other atoms' entropy are left out. None is given where a barrier is too low for the theory, or from a molecule that the method binds by under 3kT. They haven't been checked against measurements, and aren't rates of growth or etching.", "tables": [{"of": "From the gas over the saddle. It's for a free site and an ideal gas at 1 Torr, and holds while adsorbed molecules mostly desorb again. None is given where they would mostly fill the site.", "rates": [{"celsius": 400, "log10_per_second": {"r²SCAN+rVV10": 3.7, "HSE06-D3(BJ)": 4.4, "rev-vdW-DF2": 3.1, "RPBE": -0.4}, "spread_in_decades": 1.3}, {"celsius": 600, "log10_per_second": {"r²SCAN+rVV10": 3.3, "HSE06-D3(BJ)": 3.8, "rev-vdW-DF2": 2.8, "RPBE": 0.1}, "spread_in_decades": 1.0}, {"celsius": 800, "log10_per_second": {"r²SCAN+rVV10": 3.1, "HSE06-D3(BJ)": 3.5, "rev-vdW-DF2": 2.7, "RPBE": 0.5}, "spread_in_decades": 0.8}, {"celsius": 1000, "log10_per_second": {"r²SCAN+rVV10": 3.0, "HSE06-D3(BJ)": 3.4, "rev-vdW-DF2": 2.7, "RPBE": 0.8}, "spread_in_decades": 0.7}]}, {"of": "From the adsorbed complex over the saddle. The molecule can desorb instead, so this doesn't rank gases by how readily they react.", "rates": [{"celsius": 400, "log10_per_second": {"r²SCAN+rVV10": 9.5, "HSE06-D3(BJ)": 9.2, "rev-vdW-DF2": 9.2, "RPBE": null}, "spread_in_decades": 0.3}, {"celsius": 600, "log10_per_second": {"r²SCAN+rVV10": 10.1, "HSE06-D3(BJ)": 9.9, "rev-vdW-DF2": 9.9, "RPBE": null}, "spread_in_decades": 0.2}, {"celsius": 800, "log10_per_second": {"r²SCAN+rVV10": 10.5, "HSE06-D3(BJ)": 10.3, "rev-vdW-DF2": 10.3, "RPBE": null}, "spread_in_decades": 0.2}, {"celsius": 1000, "log10_per_second": {"r²SCAN+rVV10": 10.7, "HSE06-D3(BJ)": 10.6, "rev-vdW-DF2": 10.6, "RPBE": null}, "spread_in_decades": 0.1}]}, {"of": "Backwards from the path's end over the saddle.", "rates": [{"celsius": 400, "log10_per_second": {"r²SCAN+rVV10": -3.1, "HSE06-D3(BJ)": -3.0, "rev-vdW-DF2": -2.1, "RPBE": -1.8}, "spread_in_decades": 1.0}, {"celsius": 600, "log10_per_second": {"r²SCAN+rVV10": 0.6, "HSE06-D3(BJ)": 0.7, "rev-vdW-DF2": 1.4, "RPBE": 1.6}, "spread_in_decades": 0.8}, {"celsius": 800, "log10_per_second": {"r²SCAN+rVV10": 2.9, "HSE06-D3(BJ)": 3.0, "rev-vdW-DF2": 3.5, "RPBE": 3.7}, "spread_in_decades": 0.6}, {"celsius": 1000, "log10_per_second": {"r²SCAN+rVV10": 4.5, "HSE06-D3(BJ)": 4.6, "rev-vdW-DF2": 5.0, "RPBE": 5.2}, "spread_in_decades": 0.5}]}]}, "notes": ["A separate search over sites and conformers found no product of this equation alone that lies more than 0.05 eV below this path's.", "HSE06-D3(BJ)'s values are less sure, since the program warned of the surface before the step, the saddle, the path's end and the adsorbed complex (dispersion reference change)."], "states": {"about": "All of these are r²SCAN+rVV10's, unless a key names another method. An atom's number is its place in the cell, and a bonded neighbour is any atom within about 1.3 times the sum of the covalent radii, which at a saddle can be a mere contact. Energies count from the surface before the step, with any arriving gas far away. An imaginary wavenumber is from DFT's curvature along a direction that the optimiser's model gave, so its size is a lower limit. Stiff vibrations are the harmonic ones above 1300 cm⁻¹, of the atoms around the reacting bonds alone. Bader's charges are left out where their basins were doubtful, and on a slab with covalent bonds between like atoms, where their signs can mislead. Löwdin's are on another scale, and are too positive by the electrons that their orbitals miss, as their mean shows. A slab's gap and edges are those of the whole thin slab at its k-points, surface states and underside included, so they aren't the material's own. Those points omit Γ, so they can overstate even the slab's gap, and serve only to compare states. Where a molecule has no bound empty level, its LUMO is a state of its box. The dipole is the whole cell's, and is positive where its positive end is on top.", "in_order": [{"state": "the surface before the step", "is": "a minimum", "bonded_neighbours_Å": {"Si11": "Si12 2.34, Si23 2.39, Si27 2.39", "Si12": "Si24 2.33, Si28 2.33, Si11 2.34"}, "loewdin_charges_e": {"Si11": -0.12, "Si12": 0.24, "mean of all atoms": 0.04}, "gap_eV": {"r²SCAN+rVV10": 0.58, "HSE06-D3(BJ)": 0.96}, "band_edges_from_the_vacuum_eV": {"r²SCAN+rVV10": {"highest_filled": -5.34, "lowest_empty": -4.76}, "HSE06-D3(BJ)": {"highest_filled": -5.51, "lowest_empty": -4.55}}, "dipole_e_Å": -0.33}, {"state": "the arriving gas", "is": "a molecule of GeCH₆", "lengths_Å": {"Ge145–H150": 1.53}, "stiff_vibrations_per_cm": [1464, 1466, 2139, 2143, 2143, 3051, 3137, 3138], "bonded_neighbours_Å": {"Ge145": "H151 1.53, H152 1.53, H150 1.53, C146 1.94", "H150": "Ge145 1.53"}, "loewdin_charges_e": {"Ge145": 0.56, "H150": -0.06, "mean of all atoms": 0.04}, "homo_lumo_gap_eV": {"r²SCAN+rVV10": 7.77, "HSE06-D3(BJ)": 7.98}}, {"state": "the adsorbed complex", "is": "a minimum off the path, the lowest that was found with the gas whole, which may lie at another site", "energy_eV": -0.69, "lengths_Å": {"Ge145–H150": 1.62, "H150–Si11": 1.75, "Ge145–Si11": 3.16}, "stiff_vibrations_per_cm": [1438, 1443, 1740, 2151, 2173, 3037, 3124, 3145], "bonded_neighbours_Å": {"Si11": "H150 1.75, Si23 2.35, Si27 2.36, Si12 2.41", "Ge145": "H152 1.52, H151 1.52, H150 1.62, C146 1.93", "H150": "Ge145 1.62, Si11 1.75"}, "loewdin_charges_e": {"Si11": 0.23, "Ge145": 0.69, "H150": -0.07, "mean of all atoms": 0.04}, "gap_eV": {"r²SCAN+rVV10": 0.64, "HSE06-D3(BJ)": 1.02}, "dipole_e_Å": 0.13, "other_bonds_since_the_reactants": "Si11–H150 formed"}, {"state": "the path's start", "is": "a minimum", "energy_eV": -0.63, "lengths_Å": {"Ge145–Si11": 3.88, "H150–Si12": 1.73, "Ge145–H150": 1.62}}, {"state": "the saddle", "is": "a saddle", "energy_eV": -0.32, "lengths_Å": {"Ge145–Si11": 2.97, "H150–Si12": 1.58, "Ge145–H150": 1.86}, "angles_deg": {"H150–Ge145–Si11": 75, "Ge145–H150–Si12": 120}, "imaginary_wavenumber_per_cm": 128, "stiff_vibrations_per_cm": [1434, 1457, 1750, 2063, 2142, 3033, 3121, 3155], "bonded_neighbours_Å": {"Si11": "Si27 2.37, Si23 2.37, Si12 2.40, Ge145 2.97", "Si12": "H150 1.58, Si28 2.36, Si24 2.36, Si11 2.40, Ge145 2.98", "Ge145": "H151 1.52, H152 1.54, H150 1.86, C146 1.94, Si11 2.97, Si12 2.98", "H150": "Si12 1.58, Ge145 1.86"}, "loewdin_charges_e": {"Si11": -0.19, "Si12": 0.21, "Ge145": 0.67, "H150": -0.05, "mean of all atoms": 0.04}, "gap_eV": {"r²SCAN+rVV10": 0.61, "HSE06-D3(BJ)": 0.99}, "dipole_e_Å": 0.19}, {"state": "the path's end", "is": "a minimum", "energy_eV": -2.49, "lengths_Å": {"Ge145–Si11": 2.38, "H150–Si12": 1.49, "Ge145–H150": 4.12}, "stiff_vibrations_per_cm": [1455, 1457, 2079, 2119, 2157, 3029, 3119, 3129], "bonded_neighbours_Å": {"Si11": "Si27 2.36, Si23 2.36, Si12 2.41, Ge145 2.38", "Si12": "H150 1.49, Si24 2.36, Si28 2.37, Si11 2.41", "Ge145": "H152 1.53, H151 1.54, C146 1.95, Si11 2.38", "H150": "Si12 1.49"}, "loewdin_charges_e": {"Si11": 0.04, "Si12": 0.16, "Ge145": 0.44, "H150": -0.04, "mean of all atoms": 0.04}, "gap_eV": {"r²SCAN+rVV10": 0.64, "HSE06-D3(BJ)": 1.02}, "dipole_e_Å": -0.13}]}, "structures": {"about": "Positions in Å of the reacting groups and the atoms that hold them, with the vacuum along +z. The slab is periodic in its plane, so two bonded atoms may be printed a cell apart. The minima and saddles are r²SCAN+rVV10's.", "the path's start": "Si11 8.29 7.69 15.31; Si12 10.62 7.68 14.71; Si23 7.80 5.89 13.81; Si24 11.41 5.67 13.78; Si27 7.80 9.49 13.81; Si28 11.41 9.70 13.78; Ge145 11.29 7.85 17.77; C146 10.34 6.31 18.45; H147 10.26 6.41 19.53; H148 9.35 6.27 18.01; H149 10.89 5.40 18.20; H150 11.52 7.61 16.18; H151 10.55 9.17 17.85; H152 12.74 7.96 18.21", "the saddle": "Si11 8.35 7.69 15.18; Si12 10.71 7.69 14.77; Si23 7.79 5.84 13.79; Si24 11.41 5.67 13.78; Si27 7.79 9.53 13.79; Si28 11.41 9.71 13.77; Ge145 9.98 7.83 17.66; C146 9.05 6.25 18.27; H147 9.28 6.10 19.33; H148 7.98 6.36 18.11; H149 9.41 5.38 17.71; H150 11.21 7.69 16.27; H151 9.33 9.21 17.75; H152 11.33 7.91 18.39", "the path's end": "Si11 8.45 7.68 15.01; Si12 10.86 7.68 14.99; Si23 7.80 5.81 13.73; Si24 11.41 5.72 13.80; Si27 7.80 9.57 13.75; Si28 11.41 9.65 13.80; Ge145 7.31 7.55 17.10; C146 7.20 5.69 17.69; H147 6.72 5.63 18.66; H148 6.61 5.11 16.97; H149 8.20 5.26 17.76; H150 11.36 7.68 16.39; H151 5.90 8.10 16.88; H152 8.00 8.42 18.16"}, "run_times": ["relaxations with the learned potential PET-MAD and D3(BJ) (144 atoms): 34 s on 8 vCPUs (AMD EPYC).", "r²SCAN+rVV10 relaxation in our DFT code, with the learned potential PET-MAD choosing the steps, 13 runs (144 to 152 atoms): 44 to 286 s each on 16 vCPUs (AMD EPYC, Intel Xeon).", "r²SCAN+rVV10 single point in our DFT code, with a search for lower electronic states, 16 runs (144 to 152 atoms): 110 to 404 s each on 16 vCPUs (AMD EPYC, AMD EPYC 9755).", "search for the step's paths with the learned potential PET-MAD and D3(BJ), 2 runs (152 to 166 atoms): 1,797 to 4,111 s each on 16 vCPUs (AMD EPYC).", "r²SCAN+rVV10 relaxation of a molecule in our DFT code, with the learned potential PET-MAD choosing the steps (8 atoms): 17 s on 8 vCPUs (AMD EPYC).", "r²SCAN+rVV10 single point of a molecule in our DFT code, with a search for lower electronic states (8 atoms): 17 s on 8 vCPUs (AMD EPYC).", "r²SCAN+rVV10 search for saddles and their ends in our DFT code, with the learned potential PET-MAD choosing the steps (152 atoms): 972 s on 16 vCPUs (AMD EPYC).", "search for the lowest product with the learned potential PET-MAD and D3(BJ) (152 atoms): 340 s on 16 vCPUs (Intel Xeon).", "rev-vdW-DF2 single point of a molecule in our DFT code, with a search for lower electronic states (8 atoms): 20 s on 8 vCPUs (AMD EPYC).", "RPBE single point of a molecule in our DFT code, with a search for lower electronic states (8 atoms): 12 s on 8 vCPUs (AMD EPYC).", "HSE06-D3(BJ) single point of a molecule in our DFT code, with a search for lower electronic states (8 atoms): 24 s on 8 vCPUs (AMD EPYC).", "rev-vdW-DF2 single point in our DFT code, with a search for lower electronic states (144 atoms): 59 s on 16 vCPUs (AMD EPYC).", "RPBE single point in our DFT code, with a search for lower electronic states (144 atoms): 51 s on 16 vCPUs (AMD EPYC).", "HSE06-D3(BJ) single point in our DFT code, with a search for lower electronic states (144 atoms): 22 s on one H200.", "rev-vdW-DF2 single points on 3 structures in our DFT code, with a search for lower electronic states (152 atoms): 475 s on 16 vCPUs (AMD EPYC 9755).", "RPBE single points on 3 structures in our DFT code, with a search for lower electronic states (152 atoms): 472 s on 16 vCPUs (AMD EPYC 9755).", "HSE06-D3(BJ) single points on 3 structures in our DFT code, with a search for lower electronic states (152 atoms): 71 s on one H100.", "r²SCAN+rVV10 force constants by finite differences in our DFT code, 4 runs (144 to 152 atoms): 368 to 2,781 s each on 16 vCPUs (AMD EPYC, AMD EPYC 9755).", "r²SCAN+rVV10 force constants by finite differences in our DFT code (8 atoms): 147 s on 8 vCPUs (AMD EPYC)."]}